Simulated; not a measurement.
{"formula": "Y3Mg3CuGaAl", "space_group": "P-6", "property": "electric field gradients and quadrupole couplings", "method": {"name": "r²SCAN", "program": "dft", "known_error": "In our tests on 74 crystals, 83 quadrupole couplings of various elements lay typically 10% from the measured ones, and within 25% four times in five, though small ones can be far off."}, "notes": ["The gradients are for atoms at rest. Vzz is the tensor's principal value of largest size. A coupling is the size of eQVzz/h, for the isotope's tabulated quadrupole moment Q (Stone, IAEA, INDC(NDS)-0833, 2021)."], "caution": "Some of these results are doubtful; see the notes after them.", "structure": {"cell": {"a": 7.353, "c": 4.322}, "sites": [["Y", "3j", 0.006, 0.4158, 0], ["Mg", "3k", 0.0011, 0.7612, 0.5], ["Cu", "1a", 0, 0, 0], ["Ga", "1d", "1/3", "2/3", 0.5], ["Al", "1f", "2/3", "1/3", 0.5]], "relaxed_in": "r²SCAN", "starting_structure": "a calculated one from the Open Quantum Materials Database"}, "values": {"sites": {"Y": {"Vzz_1e21_V_per_m2": -5.0, "asymmetry": 0.87}, "Mg": {"Vzz_1e21_V_per_m2": 0.07, "asymmetry": 0.41, "isotope": "25Mg", "quadrupole_coupling_size_MHz": 0.358, "highest_NQR_line_MHz": 0.104}, "Cu": {"Vzz_1e21_V_per_m2": 0.45, "asymmetry": 0.0, "Vzz_axis": "along c", "isotope": "63Cu", "quadrupole_coupling_size_MHz": 2.41, "highest_NQR_line_MHz": 1.2}, "Ga": {"Vzz_1e21_V_per_m2": -6.13, "asymmetry": 0.0, "isotope": "69Ga", "quadrupole_coupling_size_MHz": 25.3, "highest_NQR_line_MHz": 12.7}, "Al": {"Vzz_1e21_V_per_m2": -0.75, "asymmetry": 0.0, "isotope": "27Al", "quadrupole_coupling_size_MHz": 2.67, "highest_NQR_line_MHz": 0.802}}}, "ground_state": {"method": "r²SCAN", "program": "dft", "energy_above_hull_meV_per_atom": 0, "magnetic_order": "none"}, "notes_on_the_results": {"notes": ["At Cu, a coarser mesh of k-points changes the gradient by 9%.", "By Löwdin's projections, Cu's d orbitals hold 9.79 electrons, and dxy + dx²−y² − (dxz + dyz)/2 − dz² is −0.02, with z along the axis of Vzz. These counts move charge from anions to cations, so they compare only between sites with like neighbours, and to about 0.03 electron. A positive imbalance makes Vzz more positive, but uneven p orbitals, which aren't counted, often outweigh it.", "At Y, Mg, Ga and Al, a coarser mesh of k-points may change the gradient by up to a quarter, or by 0.04 × 10²¹ V/m² where it is small.", "Where the asymmetry is near 1, Vzz's sign and axis say little."]}, "run_times": {"this_property": ["r²SCAN single point with electric field gradients, 2 runs (9 atoms): 13 s (1,125 k-points) and 21 s (2,299 k-points) on 16 vCPUs (AMD EPYC).", "r²SCAN single point (9 atoms, 588 k-points): 40 s on 4 vCPUs (AMD EPYC).", "Together these used 12 vCPU-minutes."]}}